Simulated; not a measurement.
{"formula": "Y2MnAgC", "space_group": "P4/mmm", "property": "magnetic moments under pressure", "method": {"name": "r²SCAN, from cells of slightly less and more volume with the shape and atoms relaxed, at 0 K", "program": "dft", "known_error": "In our tests of r²SCAN on three strongly magnetic metals, the net moment's fall with pressure was within 12% of the measured one in two of them, but three times too small in YFe₂, and in 29 crystals whose d ln m/d ln V was 1 or more, another meta-GGA found no magnetic order in half, and typically differed by a factor of two in the rest."}, "notes": ["The remaining notes are on the crystal's structure and ground state.", "r²SCAN can give a metal moments that are too large, or that the real one lacks, and can choose the wrong order."], "values": {"log_moment_slope_with_log_volume": 0.73, "hydrostatic_bulk_modulus_GPa": 92.1}, "structure": {"cell": {"a": 4.971, "c": 3.927}, "sites": [["Y", "2e", 0, 0.5, 0.5], ["Mn", "1a", 0, 0, 0], ["Ag", "1c", 0.5, 0.5, 0], ["C", "1b", 0, 0, 0.5]], "relaxed_in": "r²SCAN", "starting_structure": "a calculated one from the Alexandria database"}, "ground_state": {"method": "r²SCAN", "program": "dft", "energy_above_hull_meV_per_atom": 0, "magnetic_order": "antiferromagnetic"}, "notes_on_the_results": {"notes": ["With 2% less and more volume (steps of 0.02 in ln V), and the shape and atoms relaxed, in the same magnetic order, the pressure changes by +1.92 and −1.77 GPa, which is a bulk modulus of 92.1 GPa. Each 1% of volume changes a by 0.35% and c by 0.31%.", "The integral of the spin density's size, which is 0.86 μB per atom, changes by −1.49% when squeezed and by +1.45% when stretched, so d ln m/d ln V is 0.73."]}, "run_times": {"this_property": ["r²SCAN relaxation in a fixed cell, 5 runs (10 atoms, 490 k-points, spin-polarised, 1 step): 15 to 21 s each on 16 vCPUs (AMD EPYC), summing to 88 s."]}}